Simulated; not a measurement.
{"conductor": "Cu (fcc)", "boundary": "Σ11 (332)[1-10] symmetric tilt boundary", "disorientation_deg": 50.5, "guest": "H", "series": ["The resistance that guests add to the Σ11 (332)[1-10] symmetric tilt boundary of Cu (fcc)", "The resistance that H adds to conductors' grain boundaries"], "method": "Landauer transmission at zero bias between two semi-infinite perfect crystals, from plane-wave PAW DFT in our DFT code, in r²SCAN, PBEsol and LAK (the meta-GGA of Lebeda, Aschebrock and Kümmel), all on one structure. The junction's potential comes from a slab of 143 atoms, with about 15 Å or more of each crystal, k-points that span 38 Å or more, a Gaussian smearing of 0.1 eV and no search for lower electronic states. Each crystal's potential comes from a bulk run of its own. The plane waves fade out smoothly around 510 eV in r²SCAN, 480 eV in PBEsol and 570 eV in LAK. The conductance per area, G, is averaged over the electrons' energies at 300 K, with the atoms at rest, and is summed over 899 inequivalent k-points in r²SCAN, which the program refined. With G₁ and G₂ the perfect crystals' ballistic conductances, the specific resistance is 1/G − (1/G₁ + 1/G₂)/2, a formula that takes the arriving electrons' directions to be randomised. 1 fΩ m² is 10⁻¹⁵ Ω m². Those sizes and methods are of the cell with 3.34 guests per nm². The clean boundary has the same cutoffs, in its own repeat.", "structure_found_by": "The clean boundary is flat, ordered and at 0 K. 1,352 trials on interatomic potentials, ranked by the learned potential PET-MAD, proposed its forms. r²SCAN relaxed the best in a periodic bicrystal, whose boundaries are about 12 Å apart, and this is the lowest that ended soundly, or the simplest that ties with it. It was then set between two perfect crystals at r²SCAN's lattice, which were held at the offset of that bicrystal's grains, and r²SCAN relaxed the 25 Å between them again, in a slab with about 7 Å or more of each. At 0.83 guests per nm², a learned potential proposed the guest's sites, r²SCAN relaxed 9 of them, and the lowest sound one was taken. Each denser cell starts from that site in a smaller repeat, with no new search, so it needn't be the lowest form at its coverage, and whether it would form wasn't calculated. Every cell was relaxed as a bicrystal with guests at one of its two boundaries, whose grains could part and slide, and then between perfect crystals as the clean one was. The guests are an ordered array, and not a random one. The dilute guest had no moment over 0.1 μB, so no cell has spin.", "tests": "On 15 ordered grain boundaries in 11 conductors, 25 Å of each crystal in the slab changed the resistance by at most 0.5%. Relaxing a region about 10 Å thicker around each of those boundaries changed its resistance by at most 2%. As a second code, SIESTA with TBtrans repeated 200 of our smaller ordered boundaries in PBEsol, on the same structures and by the same formula. Of those, 95 had a guest, and 183 were drawn at random. It gave no result on 2 more. Our DFT code's whole resistance differed from SIESTA's by a median 1.3%, and by at most 20%. In seven null tests, in which the guest was the host's own atom in a shaken supercell, the resistance came within 1.5% of the clean boundary's, and our margin for a real change is twice that. Without the refined run, what the guests add in the main method moved by a median 0.2% of the clean boundary's resistance, and by at most 3%, in 51 cells of 19 cases. A null test at copper's coherent twin was then 3.6% off, so without that run the margin is 7% at a boundary that reflects under a tenth.", "lab_check": "We found no usable measurement of what a known amount of an impurity adds to a boundary's resistance. On elemental metals' clean boundaries this method missed its lab check, as in earlier studies, since real polycrystals resisted up to several times as much.", "the_dilute_site": {"about": "In r²SCAN and RPBE, on r²SCAN's structures, scaled to each method's lattice, at a fixed length and at 0 K. A negative energy favours the boundary over the guest's lowest site in the bulk. No such energy is given in PBEsol, where another form or spin state of the guest at this boundary lies over 0.05 eV below this one. In 20 tests, twice the area moved such an energy by about 0.04 eV on average (3 to 6% of the mean size), and by 0.2 eV at most. The lab check above isn't of these energies.", "sort": "an added atom", "distance_from_the_boundary's_plane_A": 0.02, "segregation_energy_eV": {"r²SCAN": -0.18, "RPBE": -0.13}}, "by_coverage": [{"guests_per_nm2": 0.83, "guests'_spacing_along_their_rows_and_between_those_A": [10.1, 11.9], "doubts": ["Some of these results are doubtful; see the notes after them."], "results": {"r²SCAN": {"specific_resistance_fOhm_m2": 0.199, "conductance_per_fOhm_m2": 0.9166, "perfect_crystal's_ballistic_conductance_per_fOhm_m2": 1.12, "percent_of_channels_reflected": 18.3, "program's_estimate_of_the_k_sum's_error_in_the_conductance_percent": 0.5}, "PBEsol": {"specific_resistance_fOhm_m2": 0.195, "conductance_per_fOhm_m2": 0.9201, "perfect_crystal's_ballistic_conductance_per_fOhm_m2": 1.12, "percent_of_channels_reflected": 18.0, "program's_estimate_of_the_k_sum's_error_in_the_conductance_percent": 0.5}, "LAK": {"specific_resistance_fOhm_m2": 0.205, "conductance_per_fOhm_m2": 0.9108, "perfect_crystal's_ballistic_conductance_per_fOhm_m2": 1.12, "percent_of_channels_reflected": 18.7, "program's_estimate_of_the_k_sum's_error_in_the_conductance_percent": 0.4}}, "clean_boundary's_specific_resistance_fOhm_m2": {"r²SCAN": 0.183, "PBEsol": 0.182, "LAK": 0.187}, "added_resistance_fOhm_m2": {"r²SCAN": 0.017, "PBEsol": 0.014, "LAK": 0.019}, "added_as_percent_of_the_clean": {"r²SCAN": 9, "PBEsol": 8, "LAK": 10}, "agreement": "All 3 methods with a value have it raise the resistance, by 8% to 10%.", "in_r²SCAN": {"guest's_neighbours_within_1.25_times_its_shortest_bonds_A": {"Cu": [1.72, 1.73, 1.73, 1.73]}, "widening_over_the_clean_boundary_A": 0.01, "grains'_slide_from_the_start_A": 0.03, "largest_change_in_a_distance_under_3.5_A_from_the_start_A": 0.03, "guest's_Bader_charge_e": -0.29}, "notes_on_the_results": {"doubts": ["In r²SCAN and PBEsol and LAK this cell or the clean one lacks the second, refined self-consistent run, so their difference is less sure."]}}, {"guests_per_nm2": 3.34, "guests'_spacing_along_their_rows_and_between_those_A": [2.5, 11.8], "doubts": ["Some of these results are doubtful; see the notes after them."], "results": {"r²SCAN": {"specific_resistance_fOhm_m2": 0.259, "conductance_per_fOhm_m2": 0.8697, "perfect_crystal's_ballistic_conductance_per_fOhm_m2": 1.12, "percent_of_channels_reflected": 22.5, "program's_estimate_of_the_k_sum's_error_in_the_conductance_percent": 0.5}, "PBEsol": {"specific_resistance_fOhm_m2": 0.246, "conductance_per_fOhm_m2": 0.8796, "perfect_crystal's_ballistic_conductance_per_fOhm_m2": 1.12, "percent_of_channels_reflected": 21.7, "program's_estimate_of_the_k_sum's_error_in_the_conductance_percent": 0.5}, "LAK": {"specific_resistance_fOhm_m2": 0.272, "conductance_per_fOhm_m2": 0.8589, "perfect_crystal's_ballistic_conductance_per_fOhm_m2": 1.12, "percent_of_channels_reflected": 23.4, "program's_estimate_of_the_k_sum's_error_in_the_conductance_percent": 0.5}}, "clean_boundary's_specific_resistance_fOhm_m2": {"r²SCAN": 0.183, "PBEsol": 0.182, "LAK": 0.187}, "added_resistance_fOhm_m2": {"r²SCAN": 0.077, "PBEsol": 0.065, "LAK": 0.086}, "added_as_percent_of_the_clean": {"r²SCAN": 42, "PBEsol": 36, "LAK": 46}, "agreement": "All 3 methods with a value have it raise the resistance, by 36% to 46%.", "in_r²SCAN": {"guest's_neighbours_within_1.25_times_its_shortest_bonds_A": {"Cu": [1.74, 1.74, 1.76, 1.78]}, "widening_over_the_clean_boundary_A": 0.07, "grains'_slide_from_the_start_A": 0.18, "largest_change_in_a_distance_under_3.5_A_from_the_start_A": 0.2, "guest's_Bader_charge_e": -0.3}, "notes_on_the_results": {"doubts": ["In r²SCAN and PBEsol and LAK this cell or the clean one lacks the second, refined self-consistent run, so their difference is less sure."]}}], "the_boundary": {"about": "In r²SCAN, for the clean boundary in the periodic bicrystal. A bond joins atoms within 3.05 Å. An atom is disturbed if its neighbours lie, as a root mean square, over a tenth of the shortest bond from their places in either grain.", "lattice_constants_A": [3.576, 3.576, 3.576], "energy_J_m2": 0.771, "excess_volume_A3_per_A2": 0.24, "repeat's_area_A2": 30.0, "the_boundary's_plane_is": "a glide plane", "disturbed_atoms_per_nm2": 40.0, "net_bonds_missing_per_nm2": 13.3, "shortest_distances_A": {"bicrystal": {"Cu–Cu": 2.35}, "bulk": {"Cu–Cu": 2.53}}}, "structure_at_3.34_guests_per_nm2": {"guest's_place_among_the_atoms_between_counted_from_0": 32, "repeat_in_the_plane_A": [[2.5284, 0.0, 0.0], [0.0, 11.8591, 0.0]], "lower_crystal": {"fills_the_heights_below_A": -0.26, "vectors_A": [[-2.5284, 0.0, 0.0], [0.0, -11.8591, 0.0], [1.2642, 2.1562, 0.3812]], "atoms_A": [["Cu", 0.0, 8.888, 6.03]]}, "atoms_between_A": [["Cu", 0.0, 9.966, -0.07], ["Cu", 1.265, 0.261, 0.312], ["Cu", 0.0, 2.415, 0.693], ["Cu", 1.265, 4.574, 1.073], ["Cu", 0.0, 6.732, 1.454], ["Cu", 1.265, 8.89, 1.836], ["Cu", 0.0, 11.044, 2.224], ["Cu", 1.265, 1.335, 2.605], ["Cu", 0.0, 3.494, 2.976], ["Cu", 1.265, 5.655, 3.361], ["Cu", 0.0, 7.813, 3.739], ["Cu", 1.265, 9.967, 4.129], ["Cu", 0.0, 0.256, 4.521], ["Cu", 1.265, 2.414, 4.883], ["Cu", 0.0, 4.571, 5.257], ["Cu", 1.265, 6.74, 5.645], ["Cu", 0.0, 8.894, 6.032], ["Cu", 1.265, 11.033, 6.438], ["Cu", 0.0, 1.336, 6.798], ["Cu", 1.265, 3.481, 7.164], ["Cu", 0.0, 5.643, 7.522], ["Cu", 1.265, 7.83, 7.931], ["Cu", 0.0, 9.951, 8.362], ["Cu", 1.265, 0.273, 8.703], ["Cu", 0.0, 2.419, 9.099], ["Cu", 1.265, 4.54, 9.429], ["Cu", 0.0, 6.74, 9.758], ["Cu", 1.265, 8.873, 10.308], ["Cu", 0.0, 11.075, 10.588], ["Cu", 1.265, 1.422, 11.02], ["Cu", 0.0, 3.495, 11.488], ["Cu", 1.265, 5.647, 11.557], ["H", 1.265, 8.372, 12.019], ["Cu", 1.265, 11.549, 12.649], ["Cu", 0.001, 9.362, 12.677], ["Cu", 1.265, 7.215, 13.341], ["Cu", 0.001, 4.975, 13.58], ["Cu", 1.265, 2.741, 13.647], ["Cu", 0.001, 0.722, 14.446], ["Cu", 1.265, 10.352, 14.762], ["Cu", 0.001, 8.241, 15.198], ["Cu", 1.265, 6.029, 15.508], ["Cu", 0.001, 3.816, 15.758], ["Cu", 1.265, 1.743, 16.281], ["Cu", 0.001, 11.427, 16.676], ["Cu", 1.265, 9.282, 17.078], ["Cu", 0.001, 7.101, 17.422], ["Cu", 1.265, 4.919, 17.73], ["Cu", 0.001, 2.799, 18.16], ["Cu", 1.265, 0.646, 18.566], ["Cu", 0.001, 10.349, 18.967], ["Cu", 1.265, 8.179, 19.332], ["Cu", 0.001, 6.008, 19.67], ["Cu", 1.265, 3.865, 20.064], ["Cu", 0.001, 1.718, 20.465], ["Cu", 1.265, 11.421, 20.857], ["Cu", 0.001, 9.254, 21.235], ["Cu", 1.265, 7.088, 21.595], ["Cu", 0.001, 4.938, 21.973], ["Cu", 1.265, 2.788, 22.368], ["Cu", 0.001, 0.632, 22.755], ["Cu", 1.265, 10.329, 23.137], ["Cu", 0.001, 8.167, 23.512], ["Cu", 1.265, 6.011, 23.89], ["Cu", 0.001, 3.859, 24.275]], "upper_crystal": {"fills_the_heights_above_A": 24.465, "vectors_A": [[2.5284, 0.0, 0.0], [0.0, 11.8591, 0.0], [-1.2642, -2.1562, 0.3812]], "atoms_A": [["Cu", 0.001, 2.779, 18.176]]}}, "run_times": ["r²SCAN relaxation between two leads, in our DFT code (100 atoms): 18 s on one H200.", "r²SCAN relaxation of a bicrystal and its third vector, in our DFT code, 2 runs (248 to 249 atoms): 164 to 1,257 s each on 32 vCPUs (AMD EPYC, Intel Xeon).", "r²SCAN relaxation between two leads, in our DFT code, in which at least one calculation stopped for want of memory: 1,895 s on 32 vCPUs (Intel Xeon).", "r²SCAN relaxation between two leads, in our DFT code (401 atoms): 60 s on one H100.", "transmission in our DFT code, with no result as it ran out of memory: 104 s on one H100.", "r²SCAN transmission in our DFT code, in which at least one calculation stopped for want of memory: 4 s on 32 vCPUs (AMD EPYC).", "r²SCAN transmission in our DFT code, 2 runs (142 to 569 atoms): 68 to 1,365 s each on one H100.", "PBEsol transmission in our DFT code (569 atoms): 1,731 s on one H100.", "LAK transmission in our DFT code (569 atoms): 3,647 s on one H100.", "PBEsol transmission in our DFT code, 2 runs (142 to 143 atoms): 656 to 2,162 s each on 32 vCPUs (AMD EPYC).", "LAK transmission in our DFT code, 2 runs (142 to 143 atoms): 1,920 to 2,118 s each on 32 vCPUs (AMD EPYC, Intel Xeon).", "r²SCAN relaxation of a bicrystal and its third vector, in our DFT code, 2 runs (62 to 63 atoms): 26 to 125 s each on 16 vCPUs (AMD EPYC, Intel Xeon 6975P-C).", "r²SCAN relaxation between two leads, in our DFT code (101 atoms): 294 s on 32 vCPUs (AMD EPYC).", "r²SCAN transmission in our DFT code (143 atoms): 2,953 s on 32 vCPUs (Intel Xeon)."]}